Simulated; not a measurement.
{"material": "amorphous SiO₂/largely crystalline HfO₂ with an oxide layer of Nd, at 3.6×10¹⁴ cations/cm²", "family": "thinner and thicker dipole layers between amorphous silica and largely crystalline hafnia", "design": {"dopant": "Nd", "codopant": null, "share": 50, "cations": 4}, "added_cations_1e14_per_cm2": {"Nd": 3.63}, "method": "Learned potentials made this structure. NEP89 quenched the two films, and PET-MAD relaxed them, and then, with every mass set to 25 u, melted the middle of the stack at 5000 K, held it at 3200 K for 4.5 ps, cooled it to 1400 K in 9 ps and then to 100 K, and relaxed it. r²SCAN in our DFT code at 500 eV (PAW, Γ point, dipole correction) then relaxed it for up to 12 steps, towards 0.12 eV/Å. Atoms tagged 0 stayed where the potentials put them, and those tagged 2 moved as one body. The undoped stacks' and crystalline oxides' values were calculated beforehand in our DFT code, with the same PAW files. A threshold shift is the vacuum step of a blank, which is the same stack with a layer of HfO₂, less this stack's. The learned potential is poor for open 4f shells, so it melted La in place of Nd, and only the DFT relaxation tells the two apart. There Nd is trivalent, with its 4f electrons held in the core, so their levels are left out of the gap. The blank's layer has as many cations as this one. What HSE06 adds to the blank is taken from a blank with eight. No cell was tested for whether bonds still join the silica to the hafnia.", "check_against_measurements": "At this dose the method failed its check. With La, Al and Y, mean shifts from the blank were 0.165 V off, where predicting no shift gives 0.166, though the three came out in the measured order. From the stack with no layer, which wasn't the check's zero, they were 0.05 V off. The measured values were interpolated or scaled from other doses, and the other elements and quantities are unchecked at this one. No measured shift was compared for Nd.", "limits": "There is no silicon channel, gate metal or fixed charge, and the layer was put at the interface by hand. The potentials have no explicit long-range electrostatics. PET-MAD's energies favour large dipoles more than r²SCAN's do, so it probably exaggerates differences between layers. The slab's free faces can set its gap. The melt's height is fixed by an assumed volume for each oxide, which the added thickness mostly repeats.", "note": "This is one small glass. Its step scatters from glass to glass by 0.6 to 1.2 V, depending on the layer, so only the mean of many is a prediction. A state's shares are as our DFT code divides it among the atoms, and another division would give other shares.", "caution": "Some of these results are doubtful; see the notes after them.", "zero_of_the_shifts": "The blank only adds HfO₂ to HfO₂, which should shift nothing, yet its vacuum step lies 0.21 ± 0.05 V from that of the stack with no layer, for an unknown cause. So the zero of these shifts is unsure by about that much, and those from the blank were mostly more negative than the measured ones.", "threshold_shift_of_all_cells_V": {"mean": -0.3, "standard_error": 0.073, "cells": 127, "mean_from_the_stack_with_no_layer": -0.086}, "r2SCAN": {"vacuum_step_hafnia_less_silica_eV": -1.314, "slab_gap_eV": 4.242, "highest_filled_state_shares": {"O": 0.95, "Si": 0.0, "Hf": 0.05, "Nd": 0.0}, "lowest_empty_state_shares": {"O": 0.44, "Si": 0.0, "Hf": 0.54, "Nd": 0.01}, "threshold_shift_V": -0.605, "largest_force_left_eV_per_angstrom": 0.108, "dopants": {"Nd": {"effective_coordination_number": 5.76, "oxygen_bond_angstrom": 2.428, "share_of_its_oxygens_on_Si": 0.39, "share_of_its_oxygens_on_Hf": 0.74}}, "Si_O_Si_bridges": 43, "oxygens_on_one_Si": 10, "O_O_bonds": 0}, "structure_from_the_learned_potentials": {"cell_angstrom": [10.5, 10.5, 28.0], "elements": "O O O O O O O O Si O Si O O O Si O Si O O Si O Si O O Si Si Si O O O Si O O O Si O Si O O O Si O O O O O O O O Si Si Si Si O Si O O O O Si O O Si O Si O Si O O O Si Si Hf O O Hf Hf O O O O Hf O O O O O Hf O Hf O O O O Hf O O Hf O Hf O Hf O O O O O O Hf O O O O Hf Hf Hf O Hf O O Hf O O O Hf O Hf O O O Hf Hf O O Hf O Hf O O O Hf O Hf O O O Nd O O Nd O Nd Nd O", "tags": "0010101011011011001010000001111001010101011010001010001011110011101010112121222212122121111211212112121222112222121121221121221221221121111212111111111111", "positions_angstrom": [[5.346, 7.885, 5.524], [6.791, 5.822, 5.925], [6.764, 8.49, 9.386], [0.037, 2.566, 6.74], [6.916, 5.278, 12.413], [3.437, 4.273, 8.159], [3.836, 4.453, 18.249], [1.665, 0.792, 5.772], [4.377, 7.556, 12.207], [9.857, 4.982, 9.814], [1.586, 2.216, 6.534], [2.368, 3.426, 10.446], [1.394, 9.678, 10.337], [2.336, 8.826, 7.27], [7.628, 9.929, 9.43], [4.212, 2.176, 9.715], [7.77, 0.373, 6.373], [4.191, 5.452, 5.901], [5.848, 1.807, 14.204], [1.474, 7.513, 7.747], [9.378, 6.221, 12.136], [8.383, 5.905, 6.194], [7.542, 0.557, 7.968], [5.347, 9.317, 7.721], [9.937, 8.491, 5.984], [5.214, 8.133, 8.835], [2.143, 9.734, 5.909], [3.862, 2.378, 12.54], [4.944, 4.201, 11.145], [3.945, 8.644, 9.686], [10.027, 2.173, 12.529], [5.153, 6.782, 7.92], [8.458, 3.424, 8.06], [3.252, 1.902, 14.938], [2.932, 2.97, 8.974], [5.15, 8.971, 12.36], [5.375, 6.476, 6.323], [10.162, 9.027, 12.198], [8.534, 5.994, 7.819], [2.818, 7.812, 11.7], [9.028, 3.075, 6.562], [7.128, 10.029, 13.795], [0.986, 2.359, 13.195], [8.937, 9.77, 6.074], [1.179, 5.382, 11.888], [9.098, 7.178, 5.448], [3.725, 9.862, 5.468], [1.899, 6.135, 6.967], [9.246, 9.744, 9.672], [8.52, 4.809, 8.93], [6.087, 5.292, 11.026], [2.922, 4.879, 6.728], [5.168, 9.394, 6.092], [10.449, 7.977, 7.439], [10.348, 9.966, 10.892], [0.84, 8.941, 5.205], [5.221, 6.708, 11.052], [8.971, 1.764, 13.691], [10.177, 1.015, 11.377], [4.469, 2.595, 14.042], [6.382, 10.398, 5.659], [2.355, 1.893, 7.921], [2.432, 8.437, 10.232], [7.142, 5.043, 9.821], [6.749, 9.33, 12.365], [8.192, 1.866, 5.865], [10.226, 4.996, 11.402], [2.261, 3.598, 5.936], [1.731, 7.299, 9.322], [8.988, 4.465, 5.71], [3.872, 3.014, 11.082], [7.991, 6.383, 12.979], [3.96, 2.417, 22.37], [9.509, 1.985, 18.204], [2.671, 4.17, 22.74], [2.62, 10.391, 15.256], [1.295, 4.169, 21.27], [0.172, 9.42, 20.973], [7.952, 5.913, 20.779], [7.947, 9.414, 20.778], [2.216, 4.773, 14.834], [3.957, 9.417, 22.37], [0.352, 5.922, 17.6], [5.426, 5.918, 20.972], [5.111, 7.668, 22.791], [1.346, 4.165, 19.177], [2.699, 9.418, 20.787], [3.923, 5.764, 15.317], [4.088, 6.837, 13.636], [1.384, 2.987, 14.998], [6.941, 0.55, 19.09], [7.917, 7.666, 22.731], [4.149, 1.192, 18.226], [6.38, 4.078, 19.16], [1.294, 7.67, 21.272], [1.523, 2.618, 17.165], [2.666, 0.668, 22.741], [0.412, 0.67, 17.616], [1.534, 7.748, 19.095], [3.962, 5.917, 22.368], [1.618, 0.794, 19.146], [6.546, 4.169, 21.265], [4.821, 4.088, 14.546], [10.357, 7.67, 22.795], [5.113, 4.168, 22.792], [2.669, 7.67, 22.743], [9.848, 9.39, 17.944], [4.149, 7.067, 18.808], [9.205, 9.417, 22.362], [2.702, 5.921, 20.786], [0.175, 2.42, 20.974], [5.421, 9.42, 20.975], [6.916, 1.925, 16.621], [9.207, 2.419, 22.363], [6.246, 0.286, 15.526], [0.687, 7.845, 17.089], [5.108, 0.669, 22.794], [2.955, 2.607, 18.682], [7.915, 0.67, 22.727], [10.356, 0.669, 22.791], [10.278, 3.999, 17.593], [7.443, 9.631, 16.636], [7.918, 4.171, 22.74], [6.779, 7.676, 18.978], [6.538, 0.67, 21.262], [7.949, 2.427, 20.779], [7.851, 9.337, 18.536], [0.178, 5.921, 20.978], [10.36, 4.167, 22.793], [10.369, 7.984, 15.314], [1.292, 0.669, 21.27], [9.207, 5.917, 22.365], [0.689, 0.825, 15.561], [8.212, 5.918, 14.478], [6.541, 7.669, 21.261], [2.576, 6.83, 16.611], [2.41, 5.94, 18.618], [7.5, 7.882, 12.561], [8.308, 4.151, 17.463], [2.7, 2.416, 20.788], [5.674, 5.88, 18.425], [5.423, 2.42, 20.974], [7.492, 2.502, 18.448], [4.506, 9.936, 15.835], [10.133, 3.718, 15.627], [9.564, 3.6, 11.921], [3.658, 9.45, 18.625], [1.9, 9.594, 16.996], [1.935, 9.251, 13.946], [9.594, 9.943, 14.24], [5.55, 5.909, 16.498], [7.71, 3.725, 15.023], [1.117, 7.028, 13.424], [7.158, 10.261, 11.052]]}, "structure_after_r2SCAN": {"cell_angstrom": [10.5, 10.5, 28.0], "elements": "O O O O O O O O Si O Si O O O Si O Si O O Si O Si O O Si Si Si O O O Si O O O Si O Si O O O Si O O O O O O O O Si Si Si Si O Si O O O O Si O O Si O Si O Si O O O Si Si Hf O O Hf Hf O O O O Hf O O O O O Hf O Hf O O O O Hf O O Hf O Hf O Hf O O O O O O Hf O O O O Hf Hf Hf O Hf O O Hf O O O Hf O Hf O O O Hf Hf O O Hf O Hf O O O Hf O Hf O O O Nd O O Nd O Nd Nd O", "tags": "0010101011011011001010000001111001010101011010001010001011110011101010112121222212122121111211212112121222112222121121221121221221221121111212111111111111", "positions_angstrom": [[5.346, 7.885, 5.524], [6.791, 5.822, 5.925], [6.787, 8.536, 9.353], [0.037, 2.566, 6.74], [6.872, 5.472, 12.296], [3.437, 4.273, 8.159], [4.108, 4.639, 17.904], [1.665, 0.792, 5.772], [4.443, 7.7, 12.037], [9.871, 4.874, 9.805], [1.586, 2.216, 6.534], [2.325, 3.47, 10.411], [1.367, 9.729, 10.34], [2.336, 8.826, 7.27], [7.633, 9.973, 9.383], [4.237, 2.276, 9.743], [7.77, 0.373, 6.373], [4.191, 5.452, 5.901], [6.012, 1.893, 13.939], [1.474, 7.513, 7.747], [9.339, 6.383, 11.866], [8.383, 5.905, 6.194], [7.542, 0.557, 7.968], [5.347, 9.317, 7.721], [9.937, 8.491, 5.984], [5.214, 8.133, 8.835], [2.143, 9.734, 5.909], [3.915, 2.62, 12.515], [4.832, 4.459, 11.032], [3.906, 8.752, 9.586], [10.051, 2.238, 12.468], [5.153, 6.782, 7.92], [8.458, 3.424, 8.06], [3.486, 2.006, 14.841], [2.932, 2.97, 8.974], [5.155, 9.145, 12.194], [5.375, 6.476, 6.323], [10.204, 9.215, 12.28], [8.534, 5.994, 7.819], [2.854, 7.839, 11.597], [9.028, 3.075, 6.562], [7.166, 10.127, 13.676], [1.068, 2.427, 12.972], [8.937, 9.77, 6.074], [1.126, 5.392, 11.954], [9.098, 7.178, 5.448], [3.725, 9.862, 5.468], [1.899, 6.135, 6.967], [9.244, 9.734, 9.686], [8.52, 4.809, 8.93], [6.061, 5.446, 10.9], [2.922, 4.879, 6.728], [5.168, 9.394, 6.092], [10.449, 7.977, 7.439], [10.324, 10.064, 10.887], [0.84, 8.941, 5.205], [5.27, 6.915, 10.784], [9.075, 1.803, 13.692], [10.106, 1.142, 11.25], [4.67, 2.754, 13.949], [6.382, 10.398, 5.659], [2.355, 1.893, 7.921], [2.426, 8.514, 10.163], [7.13, 5.048, 9.765], [6.756, 9.487, 12.235], [8.192, 1.866, 5.865], [10.195, 5.045, 11.394], [2.261, 3.598, 5.936], [1.701, 7.334, 9.326], [8.988, 4.465, 5.71], [3.851, 3.196, 11.045], [8.001, 6.555, 12.788], [4.293, 2.629, 22.065], [9.758, 2.151, 17.899], [3.004, 4.382, 22.435], [2.857, 10.454, 15.031], [1.628, 4.381, 20.965], [0.505, 9.631, 20.668], [8.285, 6.124, 20.474], [8.28, 9.626, 20.474], [2.525, 4.823, 14.667], [4.29, 9.629, 22.065], [0.626, 6.084, 17.333], [5.758, 6.13, 20.667], [5.444, 7.879, 22.486], [1.652, 4.34, 18.875], [3.031, 9.629, 20.482], [4.171, 5.91, 15.11], [4.393, 6.876, 13.408], [1.62, 3.094, 14.721], [7.251, 0.756, 18.787], [8.249, 7.878, 22.426], [4.487, 1.377, 18.012], [6.685, 4.313, 18.865], [1.627, 7.882, 20.966], [1.752, 2.747, 16.878], [2.999, 0.879, 22.436], [0.692, 0.854, 17.356], [1.835, 7.937, 18.817], [4.295, 6.129, 22.063], [1.935, 0.993, 18.856], [6.879, 4.381, 20.96], [5.132, 4.19, 14.503], [10.69, 7.882, 22.49], [5.446, 4.38, 22.487], [3.001, 7.882, 22.438], [10.131, 9.566, 17.691], [4.454, 7.289, 18.512], [9.538, 9.629, 22.057], [3.035, 6.133, 20.481], [0.508, 2.632, 20.669], [5.754, 9.631, 20.67], [7.1, 2.203, 16.358], [9.54, 2.63, 22.058], [6.376, 0.528, 15.384], [0.972, 7.998, 16.854], [5.441, 0.88, 22.489], [3.256, 2.778, 18.369], [8.248, 0.882, 22.422], [10.688, 0.88, 22.486], [10.561, 4.167, 17.302], [7.842, 9.964, 16.298], [8.251, 4.383, 22.435], [7.104, 7.91, 18.649], [6.871, 0.881, 20.957], [8.282, 2.638, 20.474], [8.164, 9.564, 18.254], [0.511, 6.132, 20.674], [10.693, 4.379, 22.488], [10.553, 8.143, 15.129], [1.625, 0.881, 20.964], [9.54, 6.128, 22.06], [0.899, 0.858, 15.296], [8.344, 6.108, 14.268], [6.874, 7.881, 20.956], [2.833, 7.007, 16.363], [2.725, 6.117, 18.334], [7.502, 8.039, 12.368], [8.597, 4.348, 17.165], [3.033, 2.627, 20.483], [6.0, 6.134, 18.132], [5.756, 2.631, 20.669], [7.756, 2.724, 18.16], [4.717, 10.078, 15.788], [10.381, 3.864, 15.34], [9.468, 3.72, 12.063], [3.897, 9.624, 18.336], [2.164, 9.751, 16.792], [2.411, 9.123, 13.831], [9.474, 10.052, 14.371], [5.829, 6.169, 16.233], [8.003, 3.868, 14.789], [1.035, 7.322, 13.17], [7.144, 10.43, 10.94]]}, "notes_on_the_results": {"known_limit": "Where our DFT code holds a lanthanide's 4f shell in the core, it uses pslibrary's PAW files with an added f projector. That projector was set by agreement with VASP, so a repeat in VASP isn't wholly independent. "}, "run_times": ["melt and quench of 2 cells with the learned potential PET-MAD, 64 runs (154 atoms): 2,499 to 5,071 s each on 4 vCPUs (AMD EPYC, Intel Xeon).", "r²SCAN relaxation in our DFT code, 127 runs (154 atoms): 107 to 627 s each on 16 vCPUs (AMD EPYC, Intel Xeon).", "HSE06 single point in our DFT code, 4 runs (154 atoms): 523 to 857 s each on 16 vCPUs (AMD EPYC, Intel Xeon)."]}